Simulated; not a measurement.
{"material": "amorphous In₇₀Ge₃₀ oxide", "nominal_atomic_percent": {"Ge": 11.32, "In": 26.42, "O": 62.26}, "how_its_cells_were_made": "The learned potential PET-MAD-S 1.6 cooled 6 melts of about 98 atoms (starting temperature 3300 to 3800 K) at 72 to 83 K/ps, with its pressure corrected to DFT's, to 45% of their starting temperature, and then to 300 K in a few ps. VASP, in r²SCAN+rVV10 without spin, then relaxed each glass's atoms and volume at 0 K. Springs kept the hot anions from pairing. So fast a quench leaves more disorder than a real glass has, and the composition may really crystallise or unmix.", "cell": "Number 3 of 6. One cell's values scatter about the glass's.", "atoms_in_the_cell": {"Ge": 11, "In": 26, "O": 61}, "structure": {"method": "A learned potential's quench, last relaxed in r²SCAN+rVV10 by our DFT code.", "cubic_cell_side_angstrom": 10.806, "positions_angstrom": {"Ge": [[0.54, 4.47, 1.08], [1.45, 5.15, 8.98], [5.32, 4.35, 5.74], [1.03, 1.13, 6.28], [8.39, 4.37, 0.72], [9.76, 7.15, 1.22], [7.42, 9.36, 1.64], [9.49, 0.8, 2.81], [9.01, 6.24, 6.2], [5.64, 1.8, 7.88], [2.93, 8.0, 7.56]], "In": [[2.73, 2.93, 3.61], [9.96, 10.12, 10.44], [0.19, 8.73, 7.14], [5.91, 7.98, 6.61], [2.67, 0.23, 9.17], [3.76, 7.72, 3.47], [1.24, 1.55, 0.92], [4.3, 10.77, 5.52], [7.84, 1.59, 10.59], [4.93, 5.3, 8.71], [5.12, 8.15, 10.35], [2.0, 7.95, 0.56], [1.49, 10.31, 3.66], [8.16, 7.23, 9.39], [4.16, 10.52, 1.7], [7.34, 6.15, 3.65], [4.65, 2.6, 0.37], [7.37, 0.59, 5.13], [8.94, 8.78, 4.38], [10.06, 3.27, 4.45], [8.07, 10.27, 7.92], [5.06, 5.46, 1.56], [2.12, 5.08, 6.13], [10.27, 2.74, 8.44], [0.76, 6.56, 3.7], [6.28, 2.55, 3.05]], "O": [[10.78, 8.41, 0.57], [10.38, 2.17, 6.24], [3.7, 3.92, 5.29], [6.17, 9.78, 5.65], [9.8, 4.02, 1.83], [5.26, 6.34, 3.48], [6.56, 4.18, 4.54], [5.55, 1.17, 1.55], [5.53, 1.53, 4.72], [9.36, 5.87, 0.02], [5.73, 9.14, 1.27], [10.23, 9.98, 3.2], [3.88, 8.63, 6.22], [8.71, 3.47, 9.95], [3.79, 9.8, 3.7], [2.55, 6.51, 4.63], [8.25, 8.02, 0.69], [6.3, 6.44, 9.92], [0.17, 1.6, 3.47], [1.06, 4.33, 4.41], [3.85, 7.15, 1.19], [1.59, 7.0, 7.09], [1.72, 3.42, 1.78], [1.96, 9.31, 8.21], [1.06, 10.72, 10.53], [3.47, 9.53, 10.68], [8.91, 10.13, 5.97], [5.31, 5.9, 6.63], [7.14, 1.22, 7.19], [0.41, 4.52, 7.66], [7.87, 10.34, 0.08], [4.18, 7.4, 8.61], [2.54, 0.9, 2.44], [0.8, 6.12, 1.56], [7.39, 8.3, 3.14], [6.76, 8.7, 8.44], [2.96, 1.77, 10.47], [1.28, 1.4, 7.99], [0.76, 3.94, 10.19], [7.64, 7.2, 5.55], [1.77, 8.36, 2.76], [10.25, 7.45, 5.59], [9.83, 1.16, 1.09], [1.53, 6.65, 9.77], [0.9, 10.22, 5.78], [7.83, 10.75, 2.75], [8.43, 2.01, 3.86], [5.53, 3.5, 7.36], [2.43, 1.37, 5.19], [7.26, 5.44, 1.68], [9.26, 0.92, 9.01], [4.54, 4.53, 10.58], [2.95, 4.74, 8.12], [7.29, 3.0, 1.22], [9.62, 6.97, 2.98], [4.27, 0.72, 7.58], [9.57, 8.85, 8.66], [5.94, 1.84, 9.59], [4.45, 3.55, 2.42], [9.07, 5.04, 4.94], [8.8, 5.98, 7.86]]}}, "density": {"method": "The volume that VASP's r²SCAN+rVV10 gave after the learned potential's quench.", "known_error": "It was 4% from the measured density (root mean square) in 45 oxide glasses and dense films.", "g_per_cm3": 6.27}, "thermal_conductivity": {"method": "Calculated by the harmonic theory of Allen and Feldman, in r²SCAN+rVV10 without spin, by our plane-wave PAW DFT code. That relaxed the cell's atoms again at its volume, to 0.003 eV/Å, and found its force constants by perturbation theory, at 500 eV and Γ. They were interpolated to 4×4×4 wavevectors, with the long-ranged forces of the Born charges. A mode's diffusivity sums its couplings to the others by the heat flux, and we gave that sum's delta function a Gaussian's standard deviation of 1.1 meV, which is four spacings of the lower half of the modes. The modes have Bose–Einstein statistics, and the structure is frozen at every temperature. Anharmonicity, the long free paths of sound waves, any electrons' heat and a film's interfaces are left out.", "known_error": "It usually reads low, and it failed its check on films. For about 55 bulk oxide glasses at room temperature, it gave a median 0.8 of the measured value, and 0.65 to 1.1 for eight in ten. About a quarter of those were measured as diffusivities, which we multiplied by our own heat capacities. For 19 oxide and nitride films the median was 0.8 too, but that range was 0.5 to 1.6, and it predicted the changes between one laboratory's films no better than assuming none. In–Zn and In–Ga–Zn oxides read 0.45 to 0.75, and no oxide of Hf or Zr could be checked. Other temperatures are nearly unchecked, and the cold values can be much lower still, as Si₃N₄'s was at 100 K.", "at_300_k_w_per_m_k": 0.722, "along_x_y_and_z_at_300_k_w_per_m_k": [0.675, 0.742, 0.748], "by_temperature_w_per_m_k": {"100 K": 0.421, "150 K": 0.547, "200 K": 0.629, "250 K": 0.684, "300 K": 0.722, "400 K": 0.767, "500 K": 0.792, "600 K": 0.807}}, "dielectric_response": {"method": "Perturbation theory in r²SCAN+rVV10 by our DFT code, on a shifted 2×2×2 mesh, with the ions' part from the harmonic modes at Γ. One soft mode can dominate that part in a cell.", "known_error": "These weren't themselves checked against measurements. In 356 oxide cells both constants were a median 2% above those of a method in VASP, whose static constant erred by about 25% against measured oxides. That one was 1.6 to 1.8 times too high for five of nine films with much La or Zr, and only 0.4 to 0.6 of the four highest measured constants, those of Nb₂O₅, SrTa₂O₆, LaLuO₃ and a bismuth borate.", "electronic_dielectric_constant": 4.13, "static_dielectric_constant": 15.0, "mean_born_charges_e": {"Ge": 3.45, "In": 3.32, "O": -2.04}}, "run_times": ["r²SCAN+rVV10 relaxation, perturbation theory with a field and Allen–Feldman sums in our DFT code (98 atoms): 709 s on 16 vCPUs (AMD EPYC)."]}